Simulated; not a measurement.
{"formula": "C8H11N5", "space_group": "P-1", "property": "refractive index and optical absorption", "method": {"name": "r²SCAN+rVV10 by independent particles, moved to HSE06's gap, without excitons, local fields, phonons or spin–orbit coupling", "program": "dft", "known_error": "In our tests on three crystals of molecules or rare-gas atoms the refractive index was 6 to 9% too high, partly because their relaxed cells are denser than the measured ones."}, "notes": ["Local fields, which are strong in a molecule or a molecular ion, would lower the index most along its bonds, and can halve the birefringence.", "The onsets rest on HSE06's gap, which is too narrow in such crystals, and leave out excitons, which lower a real edge and so take back much of that error, or reverse it. In our two tests, that gap lay 0.3 and 0.4 eV above the measured edge of absorption.", "Coordinates of k are in the reciprocal axes of the conventional cell.", "The remaining notes are on the crystal's structure and ground state.", "r²SCAN makes azides too stable beside N₂. So an azide can seem stable though the real one would release energy by giving off N₂.", "In a crystal of molecules, the gap in r²SCAN+rVV10 was typically 35 to 45% narrower than by G₀W₀ in our tests."], "structure": {"cell": {"a": 6.808, "b": 8.195, "c": 8.423, "alpha": 69.37, "beta": 88.05, "gamma": 80.8}, "sites": [["C", "2i", 0.1161, 0.1871, 0.5108], ["C", "2i", 0.1226, 0.3594, 0.3845], ["C", "2i", 0.1278, 0.5049, 0.2822], ["C", "2i", 0.1382, 0.6796, 0.1618], ["C", "2i", 0.2549, 0.5331, 0.9528], ["C", "2i", 0.2841, 0.8155, 0.8757], ["C", "2i", 0.3485, 0.759, 0.7461], ["C", "2i", 0.377, 0.4692, 0.6984], ["H", "2i", 0.035, 0.8267, 0.4431], ["H", "2i", -0.0094, 0.7601, 0.1282], ["H", "2i", 0.167, 0.084, 0.4575], ["H", "2i", 0.2171, 0.1642, 0.6174], ["H", "2i", 0.2302, 0.7478, 0.2139], ["H", "2i", 0.2289, 0.3999, 0.0251], ["H", "2i", 0.2618, 0.5005, 0.6008], ["H", "2i", 0.2787, 0.9406, 0.8931], ["H", "2i", 0.3854, 0.3323, 0.7824], ["H", "2i", 0.4059, 0.8268, 0.6235], ["H", "2i", 0.5196, 0.4912, 0.6397], ["N", "2i", 0.227, 0.6729, 1.0021], ["N", "2i", 0.2565, 0.1237, 0.0629], ["N", "2i", 0.3233, 0.0176, 0.1921], ["N", "2i", 0.3294, 0.5834, 0.7976], ["N", "2i", 0.3901, 0.91, 0.3205]], "relaxed_in": "r²SCAN+rVV10", "starting_structure": "a measured one from the Crystallography Open Database"}, "values": {"refractive_index_at_long_wavelengths": 1.74, "electronic_permittivity": 3.03, "refractive_index_at_589_nm": 1.77, "refractive_index_at_589_nm_by_polarisation": {"along a": 1.58, "at 35° from b": 1.69, "at 54° from c": 2.02}, "birefringence_at_long_wavelengths": 0.405, "birefringence_at_589_nm": 0.442, "abbe_number": 31, "onset_of_direct_absorption_at_1_per_μm_eV": 4.36, "onset_above_band_gap_eV": 0.01, "onset_of_direct_absorption_at_10_per_μm_eV": 5.28, "direct_absorption_at_589_nm_per_μm": 0, "efficiency_of_an_ideal_solar_cell_0.5_μm_thick_by_direct_absorption_percent": 0.0}, "ground_state": {"method": "r²SCAN+rVV10", "program": "dft", "energy_above_hull_meV_per_atom": 334, "magnetic_order": "none"}, "notes_on_the_results": {"notes": ["Every transition is moved up by 0.96 eV, which makes the least direct gap 4.36 eV, as in HSE06. That is also its band gap, to within 0.02 eV.", "The transition across r²SCAN+rVV10's least direct gap, at a point near k = (0.07, 0.31, −0.37), is weak: its Kane energy 2|p|²/m is 0.03 eV, as a mean over polarisations. The first transition at that point whose mean Kane energy is 1 eV or more lies 1.65 eV higher.", "Some polarisation reaches 1 per μm at 4.36 eV, and at 4.80 eV all of them do, a spread of 0.44 eV. The first polarisation lies at 57° from c and the last at 22° from a, 90° apart. In between, the strongest absorption falls back to 0.13 per μm, at 4.67 eV.", "Up to 11 eV, the mean ε₂, smoothed by 0.1 eV, has peaks of 0.28 at 4.5 eV, 0.74 at 5.3 eV, 5.3 at 6.8 eV and 5.8 at 7.8 eV.", "The remaining notes are on the crystal's structure and ground state.", "Its volume ends 6% smaller than in the measured structure from which it began. The calculation leaves out thermal and zero-point expansion."]}, "run_times": {"this_property": ["HSE06 single point with band energies (48 atoms, 12 k-points, bands at 7 k-points): 22 s on 16 vCPUs (AMD EPYC).", "r²SCAN+rVV10 single point with independent-particle optics (48 atoms, 45 k-points, 178 bands, k·p interpolation between the k-points): 54 s on 16 vCPUs (Intel Xeon).", "r²SCAN+rVV10 single point with independent-particle optics (48 atoms, 45 k-points, 1 k-point for the optics, 66 empty bands): 22 s on 16 vCPUs (AMD EPYC).", "Together these used 26 vCPU-minutes."]}}